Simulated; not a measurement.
{"formula": "Mg8Cu2Ag", "space_group": "C2/m", "property": "electric field gradients and quadrupole couplings", "method": {"name": "r²SCAN", "program": "dft", "known_error": "In our tests on 74 crystals, 83 quadrupole couplings of various elements lay typically 10% from the measured ones, and within 25% four times in five, though small ones can be far off."}, "notes": ["The gradients are for atoms at rest. Vzz is the tensor's principal value of largest size. A coupling is the size of eQVzz/h, for the isotope's tabulated quadrupole moment Q (Stone, IAEA, INDC(NDS)-0833, 2021). A site's number counts its element's sites in the structure's order."], "caution": "Some of these results are doubtful; see the notes after them.", "values": {"sites": {"Mg1": {"Vzz_1e21_V_per_m2": 0.4, "asymmetry": 0.94, "isotope": "25Mg", "quadrupole_coupling_size_MHz": 1.94, "highest_NQR_line_MHz": 0.517}, "Mg2": {"Vzz_1e21_V_per_m2": -0.45, "asymmetry": 0.85, "isotope": "25Mg", "quadrupole_coupling_size_MHz": 2.15, "highest_NQR_line_MHz": 0.583}, "Mg3": {"Vzz_1e21_V_per_m2": -0.23, "asymmetry": 0.55, "isotope": "25Mg", "quadrupole_coupling_size_MHz": 1.11, "highest_NQR_line_MHz": 0.315}, "Mg4": {"Vzz_1e21_V_per_m2": -0.41, "asymmetry": 0.29, "isotope": "25Mg", "quadrupole_coupling_size_MHz": 1.97, "highest_NQR_line_MHz": 0.583}, "Cu": {"Vzz_1e21_V_per_m2": -1.59, "asymmetry": 0.8, "Vzz_axis": "towards a neighbouring Cu", "isotope": "63Cu", "quadrupole_coupling_size_MHz": 8.47, "highest_NQR_line_MHz": 4.66}, "Ag": {"Vzz_1e21_V_per_m2": 0.84, "asymmetry": 0.35}}}, "structure": {"cell": {"a": 9.785, "b": 4.495, "c": 9.489, "beta": 98.32}, "sites": [["Mg", "4i", 0.1235, 0, 0.605], ["Mg", "4i", 0.1674, 0, 0.2985], ["Mg", "4i", 0.2722, 0, 0.906], ["Mg", "4i", 0.4534, 0, 0.194], ["Cu", "4i", 0.3917, 0, 0.5498], ["Ag", "2a", 0, 0, 0]], "relaxed_in": "r²SCAN", "starting_structure": "a calculated one from the Alexandria database"}, "ground_state": {"method": "r²SCAN", "program": "dft", "energy_above_hull_meV_per_atom": 64, "magnetic_order": "none"}, "notes_on_the_results": {"notes": ["At Cu, a coarser mesh of k-points changes the gradient by 6%.", "By Löwdin's projections, Cu's d orbitals hold 9.86 electrons, and dxy + dx²−y² − (dxz + dyz)/2 − dz² is +0.01, with z along the axis of Vzz. These counts move charge from anions to cations, so they compare only between sites with like neighbours, and to about 0.03 electron. A positive imbalance makes Vzz more positive, but uneven p orbitals, which aren't counted, often outweigh it.", "At Mg1, Mg2, Mg3, Mg4 and Ag, a coarser mesh of k-points may change the gradient by up to a quarter, or by 0.04 × 10²¹ V/m² where it is small.", "Where the asymmetry is near 1, Vzz's sign and axis say little.", "The remaining notes are on the crystal's structure and ground state.", "The crystal's relaxation began in space group P-1 with 11 atoms in the primitive cell, and ended within 0.03 Å of the higher symmetry of space group C2/m."]}, "run_times": {"this_property": ["r²SCAN single point with electric field gradients, 2 runs (11 atoms): 28 s (486 k-points) and 56 s (1,008 k-points) on 16 vCPUs (Intel Xeon).", "r²SCAN single point (11 atoms, 486 k-points): 37 s on 16 vCPUs (Intel Xeon).", "Together these used 32 vCPU-minutes."]}}